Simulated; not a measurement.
{"formula": "NiIrSi2", "space_group": "Pmm2", "property": "orbital make-up of the electronic states", "method": {"name": "r²SCAN, with Löwdin's projections of the states", "program": "our DFT code", "known_error": "In our tests on 61 crystals, our DFT code and VASP agreed within 0.05 eV on a centre and 1 point on a share nine times in ten, but another choice of orbitals often changes a share by 10 to 60% of itself, and typically moves a centre by 0.1 eV, or by 0.3 for an early metal's d and 0.7 for a metal's p."}, "notes": ["Our DFT code projects the states on free atoms' orbitals, made orthogonal by Löwdin's method, and our own script averages over energy, so counts and shares are approximate.", "A shell's centre is the mean energy of the middle 80% of its filled states, over all its element's atoms, and its marks are the means around their 10% and 90% points. Its count includes its share of the bonds, so a formally empty shell has one too.", "Energies are from the Fermi level, and states are counted down to −12 eV, or −17 for Si 3p. A shell may have gaps between its marks, so its centre is a mean and needn't be a level. Weight in a distant band can pull a mark far out, and the centre too.", "Densities of states are of both spins, and are converged to about 5%, except beside narrow peaks and in dips. Those at the Fermi level are averaged over about 0.1 eV, so beside a steep edge they take in its tail.", "The rest of the states lies in shells that aren't named, such as most elements' outer s, or in no orbital, as between the atoms. Most metals' empty p shells aren't projected on, so their neighbours' counts and shares take in part of that weight.", "These states are calculated without spin–orbit coupling, which would split Ir 5d."], "structure": {"cell": {"a": 2.908, "b": 3.475, "c": 4.936}, "sites": [["Ni", "1a", 0, 0, 0], ["Ir", "1d", 0.5, 0.5, 0.3469], ["Si", "1a", 0, 0, 0.5357], ["Si", "1d", 0.5, 0.5, 0.848]], "relaxed_in": "r²SCAN", "starting_structure": "a calculated one from the Alexandria database"}, "values": {"filled_shells": {"Ni 3d": {"electrons_per_atom": 8.9, "centre_eV": -2.53, "lower_mark_eV": -4.5, "upper_mark_eV": -1.1}, "Ir 5d": {"electrons_per_atom": 8.1, "centre_eV": -4.11, "lower_mark_eV": -7.2, "upper_mark_eV": -1.5}, "Si 3p": {"electrons_per_atom": 2.8, "centre_eV": -5.36, "lower_mark_eV": -10.2, "upper_mark_eV": -1.6}}, "states_at_the_fermi_level_per_eV_per_atom": 0.29, "mean_states_per_eV_per_atom_in_ranges_from_the_fermi_level": {"−1.5 to 0 eV": 0.48, "−0.3 to 0 eV": 0.27, "0 to 0.3 eV": 0.26, "0 to 1.5 eV": 0.26}, "shares_at_the_fermi_level_percent": {"Ir 5d": 37, "Si 3p": 28, "Ni 3d": 22, "the rest": 12}, "states_at_the_fermi_level_per_eV_per_atom_of_its_element": {"Ni 3d": 0.26, "Ir 5d": 0.42, "Si 3p": 0.16}}, "ground_state": {"method": "r²SCAN", "program": "our DFT code", "energy_above_hull_meV_per_atom": 140, "magnetic_order": "none"}, "notes_on_the_results": {"notes": ["Within 1.5 eV of the Fermi level the density of states, per eV and atom and averaged over about 0.1 eV, is highest (0.91) at −0.95 eV. It stays above half of that from −1.18 to −0.68 eV. Within 1.5 eV of the Fermi level it is lowest (0.19) at +0.55 eV.", "The remaining notes are on the crystal's structure and ground state.", "Another structure of this formula, one from our own calculations in space group Pmn2_1, lies 140 meV per atom below the crystal."]}, "run_times": {"this_property": ["Our DFT code, r²SCAN single point with density of states (4 atoms, 840 k-points, 5,681-point k-mesh for the density of states): 74 s on 4 vCPUs (Intel Xeon)."]}}